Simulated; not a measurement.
{"film": "amorphous In–Zn oxide (In:Zn = 1:1)", "atoms_in_a_cell": {"In": 36, "Zn": 36, "O": 90}, "method": "Plane-wave PAW calculations in our DFT code, on periodic amorphous cells of about 72 metal atoms, which a learned potential quenched and r²SCAN relaxed. The other methods are single points there, and the nuclei are at rest. DD-PBE0 has 1/ε∞ of exact exchange, and HISS is a double range-separated hybrid. DD-RSH-CAM has Thomas and Fermi's range here, counting the d shells, which isn't fitted to ε(q) as the published method's is. In the gaps that share is 0.248 and that range 1.28 Å⁻¹, while for ε∞ DD-PBE0's share is 1.11 over r²SCAN's ε∞ of the cell. The structures are from the one k-point (¼, ¼, ¼), and the levels and masses from a 2×2×2 mesh that includes Γ. Permittivities are by perturbation theory, with the field on a shifted 2×2×2 mesh. The middle of the smooth cutoff is at 540 eV, or 510 in the hybrids and 570 in TASK, and the ageing's trials were at 330.", "film's_making": "The film is modelled by 7 cubic, periodic and stoichiometric cells of 162 atoms, with no surface and no hydrogen of their own. A learned potential cooled each from a melt, at 10 K/ps from 1,900 to 700 K, at no pressure. 5 more of this film's cells were dropped for beginning to crystallise. r²SCAN relaxed the cells to zero pressure, though a cube keeps a shear stress of about 1 GPa, and aged them: it put a vacancy (neutral, and +2) or a proton at each O, or a hydride beside each metal atom, relaxed, undid that and relaxed again, and kept any form that was over 0.04 eV lower with no O–O or metal–metal bond. A wider search can still find lower ones. A sputtered or ALD film isn't made so, and its structure may differ.", "definitions": "The gap is from the highest filled level to the lowest empty one. The former is a localised tail state, so it isn't a Tauc gap. An edge's zero is the electrostatic potential within 0.5 Å of the O nuclei, less the free atom's, as a mean. It depends on the PAW datasets, so only changes between films in one method mean anything. Those aren't band offsets, since the zero moves with O's neighbours, as a core level does. The mass is the mean of three at the conduction band's minimum, with no carriers. The ions' part is harmonic and at fixed strain, and one soft mode can raise it greatly, so a film's is its cells' median. A metal atom is bonded to each O within 2.65 Å for In, 2.4 for Ga and 2.5 for Zn. The number of atoms that a state is spread over is the inverse of the sum of their shares' squares. Bragg strength is the mean of the three largest |⟨exp(ik·r)⟩|², and crystal-like atoms are counted by Steinhardt's q₆, each for the more ordered of the cations and the anions. A cell that passed 0.35 or 25% was dropped.", "known_errors": "In one cell of InGaZnO₄, Γ alone gave gaps within 0.05 eV (1.1%) of this mesh's in r²SCAN, TASK, HSE06, PBE0, DD-RSH-CAM and G₀W₀, and finer meshes raised r²SCAN's ε∞ by 0.4%. G₀W₀'s gap there, at Γ, was 21% wider from HSE06 than from r²SCAN. Before any ageing, eight cells of InGaZnO₄ that were three times as large had mean gaps at Γ 11 ± 4% narrower in r²SCAN and 7 ± 2% in HSE06 than eight of this size (with standard errors). So the gap isn't converged in size, probably since a larger cell holds a deeper tail state. In r²SCAN those cells were 1.3 ± 0.8% denser, and their mean bonds 0.1 to 0.2% longer. For ten cells drawn at random across the films, r²SCAN in VASP (at 600 eV, with its own PAW datasets) gave gaps at Γ 1.2 to 2.7% narrower than our DFT code's, and pressures of 0.8 to 1.1 GPa, which our DFT code's stiffnesses turn into 0.8 to 1.2% more volume. With harder datasets, at 750 eV and Γ alone, one of them had −0.6 GPa.", "lab_check": "Against measured films, r²SCAN's densities of InGaZnO₄, In₂O₃ and Ga₂O₃ were 2.3% off and the peaks of six bond lengths 0.9% (root mean squares), within our bars of 5 and 2%. Ten measured gaps, of eight compositions from In:Ga:Zn 1:0:1 to Ga₂O₃, were compared with the nearest of ours. On average HSE06's were 21% too narrow, which misses our bar of 15%, r²SCAN's 56%, TASK's 25% and those of G₀W₀ on r²SCAN 6%, while HISS's were 8% too wide, DD-PBE0's 9% and DD-RSH-CAM's 34%. A measured gap is an extrapolated onset, which leaves out the tail states that set these. HSE06's changes with composition were off by 18% of the measured changes (0.14 eV), within our bar of 50%. With no bar set, for InGaZnO₄ and Ga₂O₃ the root of DD-PBE0's ε∞ was 3 to 5% under the refractive index at 620 to 980 nm, and that ε∞ with the ions' part was 1 and 10% over the static permittivity. The masses and edges weren't checked.", "cell": 1, "structure_in_r²SCAN": {"cube's_side_Å": 12.8171, "positions_Å": ["In 9.101 1.406 9.328", "In 6.350 11.403 0.992", "In 11.795 6.700 8.931", "In 3.071 11.899 1.206", "In 2.271 1.655 7.786", "In 0.250 0.209 2.127", "In 11.070 7.615 3.593", "In 10.982 2.182 12.150", "In 2.137 10.312 9.372", "In 8.450 2.835 6.846", "In 4.078 5.588 4.410", "In 8.382 9.626 11.761", "In 7.990 2.141 0.705", "In 9.884 4.872 4.891", "In 11.279 10.936 3.812", "In 9.466 8.428 6.290", "In 6.664 6.003 6.545", "In 9.943 5.108 1.685", "In 1.889 2.154 0.196", "In 0.704 3.863 9.598", "In 5.441 4.386 1.020", "In 7.028 3.851 10.300", "In 12.633 9.351 6.847", "In 4.185 8.979 2.181", "In 2.975 7.102 12.243", "In 4.988 9.681 11.310", "In 0.226 3.698 3.491", "In 12.619 12.746 8.956", "In 3.969 5.164 8.150", "In 1.188 5.002 6.498", "In 4.392 1.747 2.461", "In 11.726 2.756 7.040", "In 3.258 8.211 6.527", "In 10.209 12.081 6.714", "In 8.236 7.384 9.501", "In 8.381 9.169 2.575", "Zn 7.497 6.051 3.092", "Zn 6.853 7.339 0.130", "Zn 10.169 4.182 9.895", "Zn 9.975 12.215 11.237", "Zn 7.521 2.746 3.697", "Zn 0.249 9.127 11.261", "Zn 10.359 7.069 11.638", "Zn 3.599 4.266 11.005", "Zn 1.662 7.503 4.097", "Zn 11.375 10.177 0.863", "Zn 0.748 12.249 12.009", "Zn 0.137 0.653 5.168", "Zn 5.138 2.741 5.862", "Zn 1.297 9.444 1.616", "Zn 6.908 0.323 6.567", "Zn 5.964 8.659 7.906", "Zn 7.365 10.434 5.748", "Zn 5.229 1.769 12.182", "Zn 5.169 11.409 3.950", "Zn 1.901 7.224 9.373", "Zn 5.330 1.940 8.804", "Zn 5.346 6.860 10.264", "Zn 12.768 7.110 1.105", "Zn 3.453 0.560 5.288", "Zn 8.169 12.579 3.719", "Zn 2.487 4.946 1.378", "Zn 2.018 10.756 4.577", "Zn 4.676 11.054 7.042", "Zn 10.350 1.543 3.936", "Zn 9.539 12.304 1.236", "Zn 7.851 10.965 8.676", "Zn 6.709 12.653 10.941", "Zn 12.707 5.199 11.983", "Zn 3.390 0.017 10.453", "Zn 10.789 9.621 9.238", "Zn 5.992 8.357 4.609", "O 8.959 2.937 10.805", "O 4.341 1.505 7.231", "O 4.014 4.726 2.585", "O 2.703 7.930 1.360", "O 9.501 0.773 12.662", "O 5.707 9.436 6.190", "O 7.833 7.617 7.423", "O 5.072 7.734 12.084", "O 3.511 9.750 7.850", "O 7.221 2.500 8.639", "O 6.826 5.886 1.302", "O 11.215 6.127 0.264", "O 6.281 11.790 7.814", "O 10.171 2.854 5.439", "O 8.379 12.378 10.017", "O 3.800 10.973 10.368", "O 8.767 0.674 7.290", "O 0.530 5.951 10.147", "O 6.532 3.329 12.258", "O 1.148 3.583 1.671", "O 3.871 5.210 12.675", "O 4.934 12.484 2.302", "O 2.587 0.253 12.189", "O 12.251 1.639 3.511", "O 6.654 0.531 0.053", "O 6.859 5.795 9.660", "O 1.964 3.270 11.185", "O 0.205 7.857 2.907", "O 0.276 3.391 5.547", "O 5.817 9.662 3.157", "O 11.628 10.998 8.040", "O 6.185 8.611 9.764", "O 11.232 9.449 5.269", "O 0.368 11.086 10.534", "O 8.122 11.358 2.165", "O 3.681 7.702 4.452", "O 0.373 11.779 4.093", "O 5.146 0.904 10.446", "O 11.812 3.761 11.017", "O 8.877 10.464 6.977", "O 10.074 3.037 8.284", "O 0.294 2.063 8.599", "O 11.467 8.293 10.540", "O 10.497 9.405 2.540", "O 4.856 4.622 6.199", "O 11.015 8.216 7.753", "O 9.976 6.080 9.816", "O 12.744 1.147 0.071", "O 8.872 9.539 9.675", "O 9.767 3.333 0.710", "O 1.472 9.046 5.521", "O 6.338 2.732 2.153", "O 2.291 0.877 2.095", "O 7.354 9.126 0.805", "O 6.692 10.859 11.693", "O 9.992 12.391 4.626", "O 2.134 8.546 10.934", "O 1.006 11.352 0.927", "O 8.543 4.399 3.338", "O 9.974 10.754 12.449", "O 12.691 8.920 0.346", "O 2.682 10.335 2.786", "O 6.968 2.120 5.507", "O 12.334 4.880 7.832", "O 3.764 11.491 5.294", "O 8.749 1.383 2.812", "O 1.257 6.019 0.205", "O 10.436 6.783 5.360", "O 4.080 2.087 4.408", "O 4.869 3.759 9.584", "O 0.876 8.796 8.541", "O 6.213 6.440 4.486", "O 1.847 5.553 4.556", "O 4.481 10.412 0.529", "O 8.297 4.829 6.351", "O 11.408 5.058 3.277", "O 11.813 0.604 6.812", "O 3.993 2.555 0.578", "O 1.997 12.685 8.983", "O 11.023 0.642 10.204", "O 8.442 7.521 11.666", "O 1.762 0.726 6.062", "O 2.302 3.816 7.988", "O 8.118 8.928 4.629", "O 9.227 6.988 2.550", "O 11.279 11.912 1.925", "O 6.782 12.062 4.892", "O 4.992 6.965 7.434", "O 2.295 6.537 7.432", "O 3.526 6.173 10.041"], "greatest_shear_stress_from_being_held_cubic_GPa": 1.6}, "network_in_r²SCAN": {"percent_of_atoms_by_their_number_of_bonds": {"In": {"4": 6, "5": 44, "6": 50}, "Zn": {"4": 92, "5": 8}, "O": {"3": 20, "4": 79, "5": 1}}, "bonds'_quartiles_Å": {"In–O": [2.115, 2.166, 2.223], "Zn–O": [1.94, 1.979, 2.034]}, "percent_of_linked_polyhedra_that_share": {"a corner": 77, "an edge": 23, "a face": 0}, "radius_of_a_cell's_widest_void_to_the_nuclei_Å": 2.5, "Bragg_strength": 0.14, "percent_of_crystal-like_atoms": 1, "mean_Bader_charges_e": {"In": 1.92, "Zn": 1.29, "O": -1.28}}, "edge_states_in_HSE06": {"highest_filled": {"atoms_that_it_is_spread_over": 19, "percent_on": {"In": 2, "Zn": 17, "O": 81}}, "lowest_empty": {"atoms_that_it_is_spread_over": 148, "percent_on": {"In": 31, "Zn": 20, "O": 49}}}, "warnings_on_these_values": ["permittivities: soft_polar_mode"], "values": {"gap, in eV": {"r²SCAN": 1.0, "TASK": 1.88, "HSE06": 2.09, "HISS": 2.97, "DD-PBE0": 2.76, "DD-RSH-CAM": 3.6, "G₀W₀ on r²SCAN": 2.43}, "valence edge against a reference at the O atoms, in eV": {"r²SCAN": -10.22, "TASK": -10.73, "HSE06": -11.06, "HISS": -12.07, "DD-PBE0": -11.45, "DD-RSH-CAM": -12.34}, "conduction edge against a reference at the O atoms, in eV": {"r²SCAN": -9.21, "TASK": -8.84, "HSE06": -8.96, "HISS": -9.1, "DD-PBE0": -8.69, "DD-RSH-CAM": -8.74}, "electron's effective mass, in m₀": {"r²SCAN": 0.2, "TASK": 0.255, "HSE06": 0.231}, "optical permittivity ε∞": {"r²SCAN": 4.47, "DD-PBE0": 3.98}, "ions' part of the static permittivity": {"r²SCAN": 11.0}, "density, in g/cm³": {"r²SCAN": 6.25}, "mean In–O bond, in Å": {"r²SCAN": 2.181}, "mean Zn–O bond, in Å": {"r²SCAN": 1.996}, "mean number of bonds of In": {"r²SCAN": 5.44}, "mean number of bonds of Zn": {"r²SCAN": 4.08}, "mean number of bonds of O": {"r²SCAN": 3.81}}, "ageing_in_r²SCAN": {"trials": 342, "of_which_lowered_the_cell": 0, "lower_forms_taken": 0, "each_cell's_fall_in_energy_eV": [0.0], "like_trials_afterwards_at_random_sites": 24, "falls_of_over_0.04_eV_in_those": []}, "note_on_the_runs": "A run of the ageing, or of its test, holds dozens to hundreds of relaxations, of which only the longest gives the steps and atoms below. A figure in a warning there is one run's.", "run_times": ["anneals by molecular dynamics, and relaxations with a learned potential, and not DFT, 7 runs (162 atoms): 130 to 1,187 s each on one shared H100.", "r²SCAN relaxation of the atoms and the volume, in our DFT code (162 atoms): 39 s on 16 vCPUs (AMD EPYC).", "r²SCAN relaxations that age the cell, in our DFT code (163 atoms): 1,055 s on one H200.", "permittivities by perturbation theory, in r²SCAN and then DD-PBE0, in our DFT code (162 atoms): 160 s on one H200.", "single points in r²SCAN, TASK, HSE06, HISS, DD-PBE0, DD-RSH-CAM, with the search for lower states, in our DFT code (162 atoms): 193 s on one H200.", "G₀W₀ on r²SCAN, in our DFT code (162 atoms): 41 s on one H200.", "effective masses by perturbation theory, in r²SCAN, TASK and HSE06, in our DFT code (162 atoms): 24 s on one H200.", "r²SCAN relaxations that test the cell's ageing, in our DFT code (161 atoms): 80 s on one H200."]}